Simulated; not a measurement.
{"formula": "MgGaAlTe2Se2", "space_group": "P1", "property": "Seebeck coefficient against doping and temperature", "of": {"carriers": "electrons"}, "method": {"name": "Boltzmann equation at a constant relaxation time, on r²SCAN's bands with spin–orbit coupling and without rVV10", "program": "The DFT code and BoltzTraP2 26.3.1", "known_error": "In our only tests with gaps over 1 eV in r²SCAN, on three oxides and TiCoSb, whose gaps reach 2.2 eV, it fell short of all 14 measured coefficients, typically by a third."}, "notes": ["BoltzTraP2 interpolated the bands from 564 k-points that symmetry leaves distinct, and misses further points near the edges by about 1 meV.", "Each mass is that of one parabolic band with as many electrons and the same conductivity or Seebeck coefficient.", "The values without an axis are for grains of all orientations side by side. In so low a symmetry the axes are the conductivity's principal ones, which are found anew at each doping and temperature.", "While one sign of carrier conducts, the coefficient depends on how the relaxation time changes with energy, and not on its length. The second set of values has scattering in proportion to the density of states, which in doped crystals missed measurements by more, nearly always falling short, and sometimes had the wrong sign.", "Doping only moves the Fermi level in the static crystal's bands, which is crude at 10²¹ per cm³. Phonon drag and polarons are left out, and whether the crystal can be so doped or so heated isn't calculated.", "The remaining notes are on the crystal's structure and ground state.", "The gap in r²SCAN+rVV10 is typically 20 to 30% too narrow, by our tests."], "values": {"net_doping_per_cm3": [1e+18, 1e+19, 1e+20, 1e+21], "seebeck_coefficient_microvolt_per_K": {"300 K": [-392, -204, -89, -37], "600 K": [-518, -325, -171, -72], "900 K": [-607, -412, -234, -101]}, "seebeck_coefficient_with_scattering_by_density_of_states_microvolt_per_K": {"300 K": [-332, -148, -21, 14], "600 K": [-425, -231, -69, 8], "900 K": [-492, -296, -118, -7]}, "seebeck_coefficient_by_axis_microvolt_per_K": {"best conducting": {"300 K": [-391, -203, -82, -45], "600 K": [-508, -314, -158, -85], "900 K": [-593, -397, -228, -115]}, "second": {"300 K": [-393, -206, -94, -37], "600 K": [-526, -334, -180, -73], "900 K": [-620, -424, -243, -102]}, "third": {"300 K": [-391, -204, -94, -26], "600 K": [-524, -331, -176, -52], "900 K": [-610, -414, -231, -76]}}, "conductivity_over_relaxation_time_1e18_per_ohm_m_s": {"300 K": [0.06, 0.59, 5.2, 38], "600 K": [0.054, 0.53, 4.9, 35], "900 K": [0.046, 0.46, 4.3, 31]}, "conductivity_over_relaxation_time_by_axis_1e18_per_ohm_m_s": {"best conducting": {"300 K": [0.073, 0.72, 6.1, 44], "600 K": [0.063, 0.62, 5.5, 41], "900 K": [0.051, 0.51, 4.7, 37]}, "second": {"300 K": [0.057, 0.56, 5.1, 40], "600 K": [0.053, 0.53, 5.0, 36], "900 K": [0.048, 0.48, 4.6, 32]}, "third": {"300 K": [0.049, 0.48, 4.3, 30], "600 K": [0.045, 0.45, 4.2, 27], "900 K": [0.04, 0.4, 3.7, 23]}}, "fermi_level_above_the_conduction_band_bottom_eV": {"300 K": [-0.05, 0.02, 0.15, 0.38], "600 K": [-0.17, -0.04, 0.11, 0.36], "900 K": [-0.32, -0.14, 0.06, 0.33]}, "conductivity_mass_in_electron_masses": {"300 K": [0.47, 0.48, 0.54, 0.75], "600 K": [0.52, 0.53, 0.57, 0.82], "900 K": [0.61, 0.61, 0.65, 0.92]}, "seebeck_mass_in_electron_masses": {"300 K": [0.45, 0.46, 0.68, 1.2], "600 K": [0.6, 0.62, 0.8, 1.2], "900 K": [0.81, 0.82, 0.92, 1.2]}, "highest_power_factor_over_relaxation_time_1e10_W_per_m_K2_s": {"300 K": 6.4, "600 K": 20, "900 K": 34}, "doping_at_that_power_factor_per_cm3": {"300 K": 3e+20, "600 K": 5e+20, "900 K": 5e+20}, "seebeck_coefficient_at_that_power_factor_microvolt_per_K": {"300 K": -63, "600 K": -102, "900 K": -135}, "with_a_coefficient_of_at_least_100_microvolt_per_K": {"highest_power_factor_over_relaxation_time_1e10_W_per_m_K2_s": {"300 K": 3.3}, "doping_at_that_power_factor_per_cm3": {"300 K": 6e+19}, "seebeck_coefficient_at_that_power_factor_microvolt_per_K": {"300 K": -101}}, "gap_of_these_bands_eV": 2.09}, "structure": {"cell": {"a": 5.929, "b": 5.993, "c": 6.935, "alpha": 114.31, "beta": 114.51, "gamma": 90.22}, "sites": [["Mg", "1a", 0, 0, 0], ["Ga", "1a", 0.5007, 0.4612, 0.0058], ["Al", "1a", 0.7255, 0.2263, 0.5034], ["Te", "1a", 0.1303, 0.5826, 0.7235], ["Te", "1a", 0.8858, 0.8428, 0.2822], ["Se", "1a", 0.3891, 0.3687, 0.2694], ["Se", "1a", 0.5996, 0.1052, 0.7407]], "relaxed_in": "r²SCAN+rVV10", "starting_structure": "a calculated one from the Open Quantum Materials Database"}, "ground_state": {"method": "r²SCAN+rVV10", "program": "dft", "energy_above_hull_meV_per_atom": 45, "magnetic_order": "none"}, "notes_on_the_results": {"notes": ["The bands have a gap of 2.09 eV, against a gap of 2.15 eV without spin–orbit coupling.", "Within 0.3 eV of their bottom, the conduction bands have minima at the zone-boundary point k = (0, 0, 0.5) (one valley), at Γ (one valley, 0.14 eV higher), at the zone-boundary point k = (0.5, −0.5, 0) (one valley, 0.16 eV higher) and at the zone-boundary point k = (0.5, 0.5, −0.5) (one valley, 0.20 eV higher). Here k is in the reciprocal axes of the conventional cell. Valleys with a barrier of under 15 meV between them count as one.", "The highest power factor is sought among the dopings of 10¹⁷ to 10²¹ per cm³ that give the coefficient the carriers' own sign, and leave the Fermi level within 0.5 eV of the gap. At 300 K its coefficient is under 100 μV/K in size, so the carriers' own conduction of heat would leave a poor thermoelectric."]}, "run_times": {"this_property": ["r²SCAN single point (7 atoms, 4×4×4 k-mesh): 14 s on 4 vCPUs (AMD EPYC).", "r²SCAN single point (7 atoms, 240 k-points): 19 s on 16 vCPUs (AMD EPYC).", "r²SCAN single point with band energies (7 atoms, 4×4×4 k-mesh, bands at 197 k-points): 20 s on 16 vCPUs (AMD EPYC).", "r²SCAN single point with band energies (7 atoms, 4×4×4 k-mesh, bands at 52 k-points): 21 s on 4 vCPUs (AMD EPYC).", "r²SCAN+SOC single point with band energies, 3 runs (7 atoms, 4×4×4 k-mesh): from 56 s (bands at 122 k-points) to 1.7 min (bands at 303 k-points) on 16 vCPUs (Intel Xeon), summing to 3.6 min.", "BoltzTraP2, band interpolation and Boltzmann transport (7 atoms, 16 bands, 564 irreducible k-points): 14 s on 4 vCPUs (AMD EPYC).", "BoltzTraP2, band interpolation and search for valleys (7 atoms, 16 bands, 564 irreducible k-points): 8 s on 4 vCPUs (AMD EPYC).", "Together these used 72 vCPU-minutes."]}}